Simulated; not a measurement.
{"material": "amorphous In₄₈Sn₂₀W₂₀Zn₁₂ oxide", "family": "amorphous oxide semiconductors", "design": {"base": "In", "second": "W", "second_percent": 20, "third": "Sn", "third_percent": 20, "fourth": "Zn", "fourth_percent": 12}, "nominal_atomic_percent": {"In": 16.9, "O": 64.79, "Sn": 7.04, "W": 7.04, "Zn": 4.23}, "method": "One cell of this glass, which learned potentials quenched from the melt and DFT then relaxed. One cell's values scatter about the glass's. Springs kept the hot anions from pairing. So fast a quench leaves more disorder than a real glass has, and the composition may really crystallise or unmix. VASP then calculated the cells in r²SCAN+rVV10 at one k-point, without spin. A cell counts as relaxed if no force is over 0.15 eV/Å. A learned potential proposes how the ions follow a strain or a field, and directions in which it slides are pinned. That can leave one cell's modulus a fifth too high. The moduli are Voigt's averages, an upper bound. Neighbours are counted within 1.32 times the cation's usual distance to its three nearest anions, and their means are over the cations. The mean bond length averages each kind of bond's median. The formation energy is from the elements' crystals and molecules, whose runs had their own cutoff and k-meshes, with no correction. The electrons' responses are plain r²SCAN's. ε∞ is from our DFT code, by perturbation theory on a 3×3×3 mesh, with the cells as VASP had relaxed them. The ions' part of κ is VASP's, with Born charges from a finite field at one k-point. The spectrum is VASP's, of independent electrons on a 3×3×3 mesh, with the empty bands raised by HSE06's shift. Tauc's line is fitted where α is 30,000 to 200,000 per cm, and no gap is given where it ends well below the cells' lowest transitions. The index is at 633 nm, from our DFT code's ε∞, with that spectrum's dispersion.", "check_against_measurements": {"summary": "Against measurements on dense films and bulk glasses of oxides and oxynitrides, this method's mean error, and its root-mean-square error in a change, were: density 1% low and 5% (45 cases); Young's modulus 18% low and 21% (29 cases); index 1% high and 3% (34 cases); dielectric constant κ 3% low and 37% (76 cases); Tauc gap 13% low and 23% (31 cases, and 1 with no value). Over amorphous materials of all sorts, they were 1% high and 2% for 50 bond lengths, and 1% high and 13% for 53 coordination numbers. No formation energy or thermal conductivity was compared. Those cases had ε∞ from VASP's finite field at one k-point, so the index and κ with our DFT code's ε∞ haven't been compared with measurements.", "properties": {"density": {"bar": "met", "least_change_taken_as_resolved": "12%"}, "Young's modulus": {"bar": "missed, with an error in a change of 21% (23% among films), against a bar of 11% and 64% for predicting no change", "least_change_taken_as_resolved": "26%"}, "refractive index": {"bar": "missed, with an error in a change of 4.1% among films, against a bar of 3.5% and 19% for predicting no change", "least_change_taken_as_resolved": "7%"}, "dielectric constant κ": {"bar": "missed, with an error in a change of 37% (45% among films), against a bar of 15% and 90% for predicting no change", "least_change_taken_as_resolved": "57%"}, "mean bond length": {"bar": "missed, with an error in a change of 2.7% among films, against a bar of 2% and 22% for predicting no change", "least_change_taken_as_resolved": "4%"}, "mean coordination number": {"bar": "missed, with an error in a change of 13% (15% among films), against a bar of 10% and 69% for predicting no change", "least_change_taken_as_resolved": "17%"}}}, "atoms_in_the_cell": {"In": 16, "O": 63, "Sn": 7, "W": 7, "Zn": 4}, "density_g_per_cm3": 6.444, "youngs_modulus_gpa": 80.61, "mean_coordination": 5.294, "mean_bond_length_angstrom": 2.053, "formation_energy_ev_per_atom": -1.864, "static_dielectric_constant": 14.41, "refractive_index": 2.071, "tauc_gap_ev": 3.155, "bulk_modulus_gpa": 71.509, "shear_modulus_gpa": 30.717, "electronic_dielectric_constant": 4.084, "hse06_gap_between_levels_at_gamma_ev": 3.026, "failures": [], "structure_from_the_learned_potential": {"cubic_cell_side_angstrom": 11.076, "positions_angstrom": {"In": [[6.59, 1.122, 10.143], [7.594, 9.237, 0.171], [3.802, 5.98, 1.316], [1.944, 0.8, 10.071], [9.894, 10.458, 5.144], [7.955, 7.441, 5.2], [0.122, 2.544, 5.0], [4.132, 2.773, 4.793], [1.966, 4.924, 6.594], [4.268, 9.204, 10.773], [2.67, 8.986, 7.232], [8.774, 4.261, 3.794], [9.874, 4.882, 7.658], [7.808, 7.351, 8.579], [7.564, 1.716, 6.818], [1.46, 8.946, 1.102]], "O": [[7.508, 8.501, 6.966], [8.134, 5.874, 6.903], [7.408, 2.97, 10.929], [8.489, 1.163, 8.713], [0.845, 8.529, 8.322], [2.954, 5.955, 3.244], [0.06, 7.87, 10.947], [8.869, 2.481, 5.202], [1.034, 6.139, 5.139], [2.89, 4.326, 0.558], [2.346, 9.968, 10.603], [6.259, 8.549, 4.58], [4.152, 10.444, 1.581], [10.771, 3.895, 3.438], [5.943, 0.146, 3.078], [7.63, 2.832, 2.74], [0.094, 3.781, 6.613], [8.804, 9.3, 9.315], [4.713, 6.157, 10.33], [2.232, 6.646, 9.844], [8.43, 0.087, 0.144], [10.289, 10.693, 7.347], [4.607, 4.558, 6.042], [9.044, 0.294, 3.185], [4.52, 10.257, 6.68], [3.298, 0.958, 3.731], [6.04, 0.865, 8.044], [6.842, 3.542, 7.594], [1.573, 9.1, 5.474], [0.729, 5.337, 8.539], [4.051, 1.205, 9.52], [10.051, 2.312, 0.794], [3.421, 9.052, 3.766], [2.175, 3.505, 4.917], [7.829, 11.038, 5.619], [7.313, 7.206, 10.548], [11.019, 4.716, 11.022], [2.486, 10.955, 8.002], [6.016, 10.169, 10.307], [8.587, 4.94, 1.107], [1.224, 2.557, 9.442], [6.091, 2.083, 5.238], [9.178, 3.816, 9.295], [4.065, 8.306, 8.822], [6.974, 4.876, 4.911], [3.005, 6.85, 7.07], [0.802, 7.794, 2.711], [0.44, 10.559, 1.949], [8.463, 6.339, 3.378], [9.827, 6.722, 8.791], [2.554, 1.483, 1.061], [3.281, 4.698, 8.463], [3.333, 7.947, 1.049], [10.901, 0.112, 10.167], [6.074, 8.253, 1.582], [5.9, 5.339, 1.698], [0.464, 0.562, 4.846], [4.66, 2.885, 2.725], [5.729, 6.233, 7.788], [8.792, 8.214, 1.532], [9.646, 8.513, 4.717], [3.678, 2.084, 6.775], [5.353, 1.684, 0.744]], "Sn": [[9.93, 0.4, 1.4], [2.088, 7.555, 4.218], [5.25, 9.308, 3.058], [1.847, 4.292, 10.003], [6.23, 3.382, 1.438], [7.47, 6.661, 1.489], [7.401, 1.205, 3.956]], "W": [[6.288, 4.852, 6.556], [3.98, 1.138, 1.997], [9.47, 3.812, 11.054], [9.624, 10.844, 8.959], [0.483, 7.186, 9.375], [4.048, 6.423, 8.719], [4.146, 0.722, 7.765]], "Zn": [[2.092, 10.659, 4.416], [6.304, 9.748, 6.192], [1.387, 4.829, 3.583], [10.013, 7.863, 2.946]]}}, "structure_relaxed_by_dft": {"cubic_cell_side_angstrom": 11.042, "positions_angstrom": {"In": [[6.599, 1.113, 10.115], [7.58, 9.202, 0.166], [3.816, 5.963, 1.349], [1.922, 0.768, 10.041], [9.887, 10.408, 5.119], [7.901, 7.413, 5.177], [0.148, 2.532, 4.974], [4.13, 2.777, 4.782], [2.025, 4.869, 6.572], [4.251, 9.19, 10.73], [2.627, 8.98, 7.229], [8.739, 4.245, 3.817], [9.87, 4.863, 7.59], [7.759, 7.307, 8.539], [7.539, 1.733, 6.803], [1.465, 8.884, 1.118]], "O": [[7.445, 8.468, 6.938], [8.102, 5.829, 6.853], [7.411, 2.977, 10.887], [8.475, 1.157, 8.686], [0.799, 8.511, 8.307], [2.971, 5.939, 3.271], [0.04, 7.809, 10.946], [8.857, 2.492, 5.207], [1.025, 6.09, 5.163], [2.904, 4.32, 0.564], [2.309, 9.892, 10.546], [6.198, 8.508, 4.556], [4.128, 10.416, 1.553], [10.73, 3.883, 3.42], [5.928, 0.14, 3.043], [7.608, 2.827, 2.737], [0.148, 3.719, 6.623], [8.764, 9.27, 9.268], [4.724, 6.166, 10.319], [2.242, 6.67, 9.811], [8.401, 0.089, 0.15], [10.291, 10.667, 7.308], [4.529, 4.588, 6.018], [9.033, 0.292, 3.169], [4.477, 10.271, 6.623], [3.311, 0.969, 3.721], [6.021, 0.874, 8.025], [6.76, 3.536, 7.583], [1.529, 9.07, 5.473], [0.743, 5.331, 8.518], [4.016, 1.156, 9.514], [10.038, 2.305, 0.792], [3.377, 9.037, 3.745], [2.174, 3.477, 4.866], [7.814, 11.007, 5.604], [7.314, 7.166, 10.518], [11.009, 4.722, 10.991], [2.436, 10.962, 7.943], [6.006, 10.134, 10.269], [8.573, 4.945, 1.074], [1.196, 2.534, 9.437], [6.071, 2.07, 5.217], [9.188, 3.794, 9.239], [4.073, 8.319, 8.773], [6.9, 4.869, 4.877], [3.009, 6.843, 7.046], [0.808, 7.731, 2.724], [0.472, 10.521, 1.95], [8.441, 6.312, 3.366], [9.78, 6.681, 8.752], [2.538, 1.501, 1.051], [3.279, 4.682, 8.46], [3.351, 7.925, 1.066], [10.864, 0.094, 10.171], [6.06, 8.215, 1.578], [5.898, 5.331, 1.697], [0.479, 0.556, 4.811], [4.659, 2.897, 2.711], [5.706, 6.229, 7.769], [8.776, 8.207, 1.538], [9.601, 8.469, 4.716], [3.672, 2.162, 6.806], [5.347, 1.686, 0.727]], "Sn": [[9.925, 0.39, 1.383], [2.076, 7.52, 4.252], [5.21, 9.278, 3.031], [1.838, 4.265, 9.987], [6.225, 3.382, 1.425], [7.466, 6.646, 1.485], [7.384, 1.187, 3.939]], "W": [[6.226, 4.856, 6.535], [3.971, 1.15, 1.984], [9.454, 3.801, 11.004], [9.613, 10.804, 8.918], [0.461, 7.149, 9.356], [4.01, 6.432, 8.724], [4.125, 0.746, 7.741]], "Zn": [[2.091, 10.612, 4.369], [6.263, 9.733, 6.159], [1.374, 4.825, 3.561], [9.986, 7.786, 2.954]]}}, "run_times": ["r²SCAN response to a field in our DFT code, 4 runs (97 to 102 atoms): 32 to 38 s each on one H100."]}